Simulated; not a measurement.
{"reaction": "[TiO(OH)₄]²⁻ + C₆H₆O₂ ⇌ [TiO(C₆H₄O₂)(OH)₂]²⁻ + 2 H₂O", "what": "Exchange of hydroxide, oxide or water for C₆H₆O₂, to give Ti(IV) with 1 × catecholate, at a net charge of −2", "ligand": {"name": "catecholate", "as_a_neutral_molecule": "C₆H₆O₂", "SMILES_without_its_movable_protons,_and_with_its_donors_numbered": "[O-:1]c1ccccc1[O-:2]"}, "about": "An equilibrium in water at 25 °C and infinite dilution, of the sort that decides what wet etches, cleans and polishes dissolve and keep in solution. A complex here has one central atom, and is given in its lowest form found, with whatever number of bound waters that has. Ions and ligands are crossed to fill series, so many of these species would really precipitate, polymerise or react further, or form too slowly to be seen, and none of that is considered.", "series": ["Exchange of hydroxide, oxide or water for C₆H₆O₂, to give M(IV) with 1 × catecholate, at a net charge of −2", "Exchange of hydroxide, oxide or water for L, with a charge of 0, to give Ti(IV) with 1 × L, at a net charge of −2", "Exchange of hydroxide, oxide or water for C₆H₆O₂, to give Ti(IV) with n × catecholate, at a net charge of −2", "Exchange of hydroxide, oxide or water for C₆H₆O₂, to give Ti(IV) with 1 × catecholate, at a net charge of q"], "method": {"solvent": "There are two models of the water, both inside a continuum. The fuller one gives each solute 12 explicit outer waters, beyond any that are bound to its centre. The other has no outer waters. The continuum has no hydrogen bonds, and hydrates small or highly charged ions too weakly, so without outer waters a reaction that neutralises charge is often too favourable by many powers of ten.", "structures": "The learned potential OrbMol-v2, with a cheap continuum and corrections from DFT, searched the number of bound waters, the donors, the protons' places, the shape and the conformation. The lowest forms were then relaxed in B3LYP-D4 by PySCF, in C-PCM water with SMD's radii, with def2-SVP on H to F, def2-TZVP on heavier atoms (less the main groups' f functions), and diffuse functions on N, chalcogens and halogens. They were ranked by their free energy in ωB97M-V, the main method, less 8 kJ/mol for each bound water, which is our estimate of its gain from outer waters. The lowest was given outer waters, as were any close second and any likely form with one or two more bound waters, which may last only among outer ones. The lowest of those was then taken, by that method and the potential's vibrations, or by DFT's own where those were in doubt. It's used in every method. The model with no outer waters uses the form from which that cluster was begun, which needn't be its own lowest. Except under its clusters, a species is described below as it is with no outer waters.", "outer_waters": "The learned potential searched about 250 arrangements of the outer waters on that form, and B3LYP-D4 relaxed the whole of the likeliest cluster in which the solute keeps its protons and ligands. Its vibrations are from one-sided differences of DFT's forces, less the potential's estimate of their anharmonic error. A solute X has the chemical potential of X(H₂O)₁₂, less that of (H₂O)₁₂ at a twelfth of the liquid's concentration. One minimum so stands for the liquid's many arrangements. Bound waters may come off as it relaxes, which leaves more than 12 outer ones, and those further ones are subtracted at water's own chemical potential. The solute's conformation isn't searched again among the waters, so it may keep an inner hydrogen bond that they would really open. A free ligand, or an ion with only water's ligands, usually has the mean of two or three independent searches. Any CCSD(T) value with outer waters is ωB97M-V's, plus what CCSD(T) changes in the reaction without them, in which each proton is for this counted as H₃O⁺ less H₂O. There is none if a species has another form among the waters.", "free_energies": "All methods share the terms for nuclear motion: a rigid rotor with B3LYP-D4's unscaled harmonic vibrations, from differences of its forces, with Grimme's free-rotor entropy for modes under about 100 cm⁻¹. Small imaginary wavenumbers, which waters' nearly free turns often give, count as real. The terms include the spin's multiplicity and the symmetry number, which for a complex and its clusters is that of its donors on the nearest ideal polyhedron, halved if it's chiral and its ligand isn't. A linear complex has the whole molecule's, if that is larger. Other forms, conformers and orbital degeneracy aren't counted. Solutes are at 1 mol/L, and water is the pure liquid.", "stand_ins": "So it searched again, with a closed-shell element standing in for the centre, for the forms and outer waters of [TiO(OH)₄]²⁻, and for the forms and outer waters of [TiO(C₆H₄O₂)(OH)₂]²⁻. DFT relaxed both results with the real element, and the second was taken if it was clearly lower or a new form.", "energies": "Final energies are single points by PySCF, in the def2-TZVPD basis with density fitting, in SMD's continuum of water at 25 °C, with SMD18's radii for Br and I and at least 2 Å for each metal. Elements past Kr have def2's scalar-relativistic core potentials, and there is no other relativity, no spin–orbit coupling and no counterpoise correction. The second continuum is C-PCM, with 1.2 times the van der Waals radii (1.32 Å for H, and at least 2.4 Å for metals) and no surface tensions. The values in a vacuum are on the same structures. There most ions with two or more negative charges don't bind their last electrons, which only the basis holds in. CCSD(T) is a composite estimate of its basis limit in a vacuum, with ωB97M-V's solvation energy added: Hartree–Fock in quadruple zeta, MP2's correlation extrapolated from triple and quadruple zeta (both by PySCF), and Psi4's DLPNO-CCSD(T) less its local MP2 in triple zeta, with its normal cut-offs, but for a tight one on pairs and looser ones on triples. The bases are jun-cc-pV(n+d)Z for H, B to F and Al to Cl, cc-pwCVnZ for the d block, and aug-cc-pwCVnZ less its highest diffuse shell for the heavier p block, with core potentials from Cu on. The d block's outer cores and the heavier p block's d shells are correlated, and other cores are frozen. On 14 small reactions of ours, the local approximation was 0.014 eV (0.6% of their mean size) from canonical CCSD(T) on average, and at most 0.04 eV (3%), and bound every complex a little too weakly. The local approximation can err more for a metal's oxo ions than for other species. On seven such reactions it was within 0.04 eV of canonical CCSD(T) for four, and off by 1.0, 2.2 and 2.3 powers of ten for the rest, the last being for HMnO₄'s pKa with no outer waters, which it puts at −2.0 against the canonical −4.3 (about 50% off).", "water": "With outer waters, a water molecule's chemical potential is the step from (H₂O)₁₂ to (H₂O)₁₃, by the means of about 16 searches of each. Without them, it's that of one molecule in the continuum, at 55.34 mol/L.", "properties": "Charges, spins and Wiberg's bond orders are of ωB97M-V's orbitals in SMD, in intrinsic atomic orbitals that are built on the free atoms' Hartree–Fock orbitals. The frontier levels are that calculation's too, where the lowest empty one is often a diffuse state, and the dipole is about the centre of mass.", "tests": "Of 464 species that were searched again with twice the starts, 13 came out over 14 kJ/mol lower with outer waters, which is 2.5 powers of ten in a constant, and 13 as much higher. The largest fall was 25 kJ/mol. Of 925 searches of outer waters on ions that had several, 1 ended over 25 kJ/mol above their middle one, or the lower of two. Such a stray is left out, but wouldn't be noticed in a complex with a ligand, which nearly always has only one. In 189 reactions with no outer waters, ωB97M-V/def2-QZVPPD was 2.9 kJ/mol from the main method on average (4.2% of their free energies' mean size). In 189 reactions with no outer waters, ωB97M-V by Psi4 was 0.9 kJ/mol from the main method on average (1.3% of their free energies' mean size).", "runs": "The runs below include those on rival forms, whose warnings needn't apply to the forms that are used."}, "results": [{"model": "with 12 outer waters", "equation": "[TiO(OH)₄]²⁻ + C₆H₆O₂ ⇌ [TiO(C₆H₄O₂)(OH)₂]²⁻ + 2 H₂O", "known_error": "We found too few measured constants of this sort to check it. As a rough guide, this is the check of our binding constants. Against 553 binding constants that were measured, or follow from measured constants, ωB97M-V's values with 12 outer waters were 2.5 powers of ten off on average (50% of their mean size), with a mean error of +1.8.", "scatter": "Independent searches of one solute's outer waters scatter by about 6 kJ/mol, which here is a standard deviation of about 1.4 in the value.", "log₁₀ K of exchange": {"ωB97M-V": 7.2, "PBE0-D3(BJ)": 10.0, "r²SCAN-D4": 8.7, "CCSD(T)": 9.2}, "agreement": "The 4 methods agree in sign, and span 2.8, or 39% of ωB97M-V's value. They share the structures and the model of the water, whose errors aren't in that spread."}, {"model": "with no outer waters", "equation": "[TiO(OH)₄]²⁻ + C₆H₆O₂ ⇌ [TiO(C₆H₄O₂)(OH)₂]²⁻ + 2 H₂O", "known_error": "We found too few measured constants of this sort to check it. As a rough guide, this is the check of our binding constants. Against 553 binding constants that were measured, or follow from measured constants, ωB97M-V's values with no outer waters were 9.3 powers of ten off on average (185% of their mean size), with a mean error of +9.3.", "log₁₀ K of exchange": {"ωB97M-V": 12.1, "PBE0-D3(BJ)": 13.4, "r²SCAN-D4": 13.5, "LC-ωPBE-D3(BJ)": 12.9, "CCSD(T)": 14.0}, "agreement": "The 5 methods agree in sign, and span 1.9, or 16% of ωB97M-V's value. They share the structures and the model of the water, whose errors aren't in that spread.", "in_another_continuum": {"ωB97M-V in C-PCM": 14.6}}], "free_energy's_parts_kJ_per_mol": {"ωB97M-V energy in a vacuum": -154.1, "ωB97M-V SMD solvation": 94.7, "B3LYP-D4 nuclear motion, with spin and symmetry": -9.6, "total with no outer waters": -69.1, "ωB97M-V change to the model with outer waters": 27.7, "total with 12 outer waters": -41.4}, "species": [{"species": "[TiO(OH)₄]²⁻", "spin": "singlet", "coordination_number": 5, "shape": "distorted square pyramidal", "bonds_to_the_centre": [{"donor": "O", "B3LYP-D4_lengths_Å": [1.699], "ωB97M-V_bond_orders": [1.61]}, {"donor": "OH", "B3LYP-D4_lengths_Å": [1.986, 1.986, 1.986, 1.987], "ωB97M-V_bond_orders": [0.59, 0.59, 0.59, 0.59]}], "ωB97M-V_charges_e": {"Ti": 1.4, "OH, on average": -0.62, "O": -0.92}, "most_positive_proton": {"on": "O", "ωB97M-V_charge_e": 0.368, "B3LYP-D4_bond_length_Å": 0.968}, "ωB97M-V_levels_eV": {"highest filled": -9.568, "lowest empty": 0.931}, "ωB97M-V_dipole_D": 0.62, "ωB97M-V_SMD_solvation_energy_kJ_per_mol": -952.8, "CCSD_T1_diagnostic": 0.0246, "B3LYP-D4_zero_point_energy_kJ_per_mol": 137.0, "symmetry_number": 4, "searched": {"relaxations by the learned potential": 528, "constitutions ranked by DFT": 25, "forms that DFT began to relax": 16}, "other_forms": [{"form": "[Ti(OH)₆]²⁻", "spin": "singlet", "shape": "octahedral", "donors": {"OH": 6}, "free_energy_above_it_with_no_outer_waters_kJ_per_mol": {"ωB97M-V": 21.9, "PBE0-D3(BJ)": 25.0, "r²SCAN-D4": 15.3, "LC-ωPBE-D3(BJ)": 30.5}}, {"form": "[TiO₂(OH)₂]²⁻", "spin": "singlet", "shape": "tetrahedral", "donors": {"OH": 2, "O": 2}, "free_energy_above_it_with_no_outer_waters_kJ_per_mol": {"ωB97M-V": 20.9, "PBE0-D3(BJ)": 13.7, "r²SCAN-D4": 19.2, "LC-ωPBE-D3(BJ)": 15.7}}], "forms_compared_with_outer_waters": {"about": "Each is from its own search, and as DFT left it. Their free energies are by ωB97M-V and the learned potential's vibrations, and are unsure by about 10 kJ/mol. ", "forms": [{"form": "[TiO(OH)₄]²⁻", "spin": "singlet", "shape": "square pyramidal", "donors": {"OH": 4, "O": 1}, "free_energy_kJ_per_mol": 0}, {"form": "[Ti(OH)₆]²⁻", "spin": "singlet", "shape": "octahedral", "donors": {"OH": 6}, "free_energy_kJ_per_mol": 19}]}, "its_clusters_with_outer_waters": [{"hydrogen_bonds_given_to_the_outer_waters": 1, "hydrogen_bonds_taken_from_them": 8, "ωB97M-V_charge_on_them_e": -0.67, "B3LYP-D4_bonds_to_the_centre_Å": {"O": [1.688], "OH": [1.976, 1.983, 1.992, 2.008]}, "ωB97M-V_chemical_potential_less_that_with_no_outer_waters_kJ_per_mol": -42.1}, {"hydrogen_bonds_given_to_the_outer_waters": 4, "hydrogen_bonds_taken_from_them": 10, "ωB97M-V_charge_on_them_e": -0.76, "B3LYP-D4_bonds_to_the_centre_Å": {"O": [1.701], "OH": [1.979, 1.98, 1.982, 1.982]}, "ωB97M-V_chemical_potential_less_that_with_no_outer_waters_kJ_per_mol": -54.4}]}, {"species": "C₆H₆O₂", "spin": "singlet", "the_ligands'_movable_protons_are_on": {"phenolic O": 2}, "most_positive_proton": {"on": "O", "ωB97M-V_charge_e": 0.426, "B3LYP-D4_bond_length_Å": 0.97}, "ωB97M-V_most_negative_donor's_charge_e": -0.57, "ωB97M-V_levels_eV": {"highest filled": -8.312, "lowest empty": 1.026}, "ωB97M-V_dipole_D": 3.54, "ωB97M-V_SMD_solvation_energy_kJ_per_mol": -33.1, "CCSD_T1_diagnostic": 0.0114, "B3LYP-D4_zero_point_energy_kJ_per_mol": 284.4, "symmetry_number": 1, "searched": {"relaxations by the learned potential": 132, "constitutions ranked by DFT": 1, "forms that DFT began to relax": 2}, "its_clusters_with_outer_waters": [{"hydrogen_bonds_given_to_the_outer_waters": 2, "hydrogen_bonds_taken_from_them": 3, "ωB97M-V_charge_on_them_e": 0.05, "ωB97M-V_chemical_potential_less_that_with_no_outer_waters_kJ_per_mol": 5.6}, {"hydrogen_bonds_given_to_the_outer_waters": 2, "hydrogen_bonds_taken_from_them": 3, "ωB97M-V_charge_on_them_e": 0.03, "ωB97M-V_chemical_potential_less_that_with_no_outer_waters_kJ_per_mol": 10.7}, {"hydrogen_bonds_given_to_the_outer_waters": 2, "hydrogen_bonds_taken_from_them": 3, "ωB97M-V_charge_on_them_e": 0.04, "ωB97M-V_chemical_potential_less_that_with_no_outer_waters_kJ_per_mol": 4.7}]}, {"species": "[TiO(C₆H₄O₂)(OH)₂]²⁻", "spin": "singlet", "coordination_number": 5, "shape": "distorted square pyramidal", "opposite_each_other": ["OH and phenolic O of C₆H₄O₂"], "bonds_to_the_centre": [{"donor": "phenolic O of C₆H₄O₂", "B3LYP-D4_lengths_Å": [2.038, 2.058], "ωB97M-V_bond_orders": [0.49, 0.46]}, {"donor": "O", "B3LYP-D4_lengths_Å": [1.692], "ωB97M-V_bond_orders": [1.67]}, {"donor": "OH", "B3LYP-D4_lengths_Å": [1.93, 1.952], "ωB97M-V_bond_orders": [0.72, 0.65]}], "ωB97M-V_charges_e": {"Ti": 1.38, "C₆H₄O₂": -1.37, "OH, on average": -0.56, "O": -0.88}, "most_positive_proton": {"on": "O", "ωB97M-V_charge_e": 0.378, "B3LYP-D4_bond_length_Å": 0.969}, "ωB97M-V_levels_eV": {"highest filled": -7.227, "lowest empty": 0.917}, "ωB97M-V_dipole_D": 13.08, "ωB97M-V_SMD_solvation_energy_kJ_per_mol": -829.6, "CCSD_T1_diagnostic": 0.022, "B3LYP-D4_zero_point_energy_kJ_per_mol": 300.0, "symmetry_number": 1, "searched": {"relaxations by the learned potential": 352, "constitutions ranked by DFT": 51, "forms that DFT began to relax": 18}, "other_forms": [{"form": "[Ti(C₆H₄O₂)(OH)₄]²⁻", "spin": "singlet", "shape": "octahedral", "donors": {"phenolic O of C₆H₄O₂": 2, "OH": 4}, "free_energy_above_it_with_no_outer_waters_kJ_per_mol": {"ωB97M-V": 12.3, "PBE0-D3(BJ)": 15.7, "r²SCAN-D4": 6.1, "LC-ωPBE-D3(BJ)": 21.6}}], "B3LYP-D4_harmonic_wavenumbers_cm⁻¹": "55 66 115 183 189 207 213 226 243 272 308 330 364 462 489 490 539 546 583 597 603 613 629 749 763 817 863 870 876 931 976 1035 1103 1143 1227 1283 1286 1380 1473 1515 1617 1621 3159 3166 3174 3185 3806 3819", "B3LYP-D4_atoms_Å": "Ti 0.000 0.000 0.000; O -1.321 0.903 -1.294; C -1.915 2.019 -0.853; C -2.771 2.834 -1.601; C -3.337 3.980 -1.012; C -3.051 4.308 0.315; C -2.191 3.494 1.078; C -1.622 2.355 0.501; O -0.795 1.502 1.124; H -2.992 2.570 -2.640; H -4.005 4.615 -1.602; H -3.492 5.200 0.769; H -1.961 3.742 2.119; O -0.480 -1.649 -0.926; O 1.514 0.517 -0.552; O 0.408 -0.932 1.640; H -0.901 -1.533 -1.790; H -0.339 -1.179 2.205", "forms_compared_with_outer_waters": {"about": "Each is from its own search, and as DFT left it. Their free energies are by ωB97M-V and the learned potential's vibrations, and are unsure by about 10 kJ/mol. ", "forms": [{"form": "[TiO(C₆H₄O₂)(OH)₂]²⁻", "spin": "singlet", "shape": "square pyramidal", "donors": {"phenolic O of C₆H₄O₂": 2, "OH": 2, "O": 1}, "free_energy_kJ_per_mol": 0}, {"form": "[Ti(C₆H₄O₂)(OH)₄]²⁻", "spin": "singlet", "shape": "octahedral", "donors": {"phenolic O of C₆H₄O₂": 2, "OH": 4}, "free_energy_kJ_per_mol": 18}]}, "its_clusters_with_outer_waters": [{"hydrogen_bonds_given_to_the_outer_waters": 2, "hydrogen_bonds_taken_from_them": 7, "ωB97M-V_charge_on_them_e": -0.51, "B3LYP-D4_bonds_to_the_centre_Å": {"phenolic O of C₆H₄O₂": [2.044, 2.044], "O": [1.714], "OH": [1.902, 1.932]}, "ωB97M-V_chemical_potential_less_that_with_no_outer_waters_kJ_per_mol": -31.7}], "the_first_cluster's_B3LYP-D4_atoms_Å": "Ti 0.000 0.000 0.000; O -1.123 1.032 -1.361; C -1.713 2.166 -0.940; C -2.452 3.038 -1.741; C -3.014 4.193 -1.166; C -2.838 4.464 0.194; C -2.097 3.587 1.007; C -1.535 2.441 0.441; O -0.808 1.521 1.100; H -2.586 2.816 -2.803; H -3.592 4.879 -1.791; H -3.278 5.363 0.634; H -1.956 3.789 2.072; O -0.244 -1.545 -1.134; O 1.615 0.518 -0.252; O -0.029 -1.061 1.579; H -0.554 -1.501 -2.065; H 0.009 -0.707 2.496; O 2.003 -2.815 1.476; H 2.123 -2.980 0.513; H 1.231 -2.183 1.517; O 0.199 -0.091 4.201; H 1.003 -0.542 4.541; H 0.502 0.801 3.909; O -1.291 -3.771 0.023; H -1.053 -3.692 0.959; H -0.923 -2.946 -0.389; O 2.665 0.540 -2.697; H 2.309 0.499 -1.763; H 2.977 -0.358 -2.887; O 2.470 -1.508 4.982; H 3.072 -1.338 4.206; H 2.986 -1.298 5.775; O 3.864 -1.198 2.697; H 3.682 -0.293 2.349; H 3.260 -1.789 2.182; O 3.170 1.298 1.710; H 2.613 1.025 0.916; H 3.867 1.873 1.360; O 2.019 -2.996 -1.307; H 1.196 -2.432 -1.293; H 2.705 -2.424 -1.682; O -0.879 -1.506 -3.884; H -0.531 -0.581 -3.970; H -1.825 -1.435 -4.083; O 0.121 1.032 -3.751; H -0.358 1.111 -2.884; H 1.055 0.868 -3.482; O 1.714 -4.058 3.967; H 1.958 -3.251 4.467; H 1.805 -3.771 3.033; O 0.909 2.321 3.023; H 1.772 2.067 2.626; H 0.252 2.098 2.313"}], "run_times": ["a search by a learned potential (OrbMol-v2, with a cheap continuum), with single points by B3LYP-D4 in C-PCM water in PySCF, 3 runs (3 to 14 atoms): 18 to 140 s each on 8 vCPUs (AMD EPYC).", "relaxation of the likeliest forms by B3LYP-D4 in C-PCM water, in PySCF, 6 runs (13 to 24 atoms): 86 to 870 s each on 8 vCPUs (AMD EPYC, Intel Xeon).", "a search by a learned potential (OrbMol-v2, with a cheap continuum), with single points and forces by B3LYP-D4 in C-PCM water in PySCF, 2 runs (16 to 27 atoms): 226 to 948 s each on 8 vCPUs (AMD EPYC).", "a search by a learned potential (OrbMol-v2, with a cheap continuum and a closed-shell stand-in for the centre), with single points by B3LYP-D4 in C-PCM water in PySCF (13 atoms): 100 s on 8 vCPUs (Intel Xeon).", "a search by a learned potential (OrbMol-v2, with a cheap continuum and a closed-shell stand-in for the centre), with single points and forces by B3LYP-D4 in C-PCM water in PySCF, 2 runs (16 to 27 atoms): 218 to 1,196 s each on 8 vCPUs (AMD EPYC).", "relaxation of the likeliest forms by B3LYP-D4 in C-PCM water, in PySCF, 2 runs (3 to 14 atoms): 17 to 51 s each on 4 vCPUs (AMD EPYC).", "vibrations by B3LYP-D4 in C-PCM water, in PySCF, 4 runs (3 to 14 atoms): 5 to 352 s each on 4 vCPUs (AMD EPYC).", "def2-TZVPD single points in PySCF, in four functionals in SMD water, and in ωB97M-V also in C-PCM and a vacuum, 11 runs (3 to 21 atoms): 11 to 1,048 s each on 4 vCPUs (AMD EPYC, Intel Xeon).", "vibrations by B3LYP-D4 in C-PCM water, in PySCF, 3 runs (13 to 21 atoms): 153 to 507 s each on 16 vCPUs (AMD EPYC).", "a search for forms with more bound waters by a learned potential (OrbMol-v2, with a cheap continuum), with single points by B3LYP-D4 in C-PCM water in PySCF, 2 runs (16 to 24 atoms): 36 to 78 s each on 8 vCPUs (AMD EPYC).", "a search of outer waters by a learned potential (OrbMol-v2, with a cheap continuum), 9 runs (46 to 57 atoms): 761 to 1,308 s each on 32 vCPUs (AMD EPYC, Intel Xeon).", "relaxation with outer waters by B3LYP-D4 in C-PCM water, in PySCF, 15 runs (46 to 57 atoms): 470 to 1,557 s each on 16 vCPUs (AMD EPYC, Intel Xeon).", "a search of outer waters by a learned potential (OrbMol-v2, with a cheap continuum), with a closed-shell stand-in for the centre, 6 runs (46 to 57 atoms): 797 to 1,965 s each on 32 vCPUs (AMD EPYC, Intel Xeon).", "def2-TZVPD single points in PySCF, in three functionals in SMD water, 7 runs (46 to 50 atoms): 683 to 1,039 s each on 16 vCPUs (AMD EPYC, Intel Xeon).", "vibrations with outer waters by B3LYP-D4 in C-PCM water, in PySCF, 12 runs (46 to 54 atoms): 971 to 3,328 s each on 32 vCPUs (AMD EPYC, Intel Xeon).", "def2-TZVPD single points in PySCF, in three functionals in SMD water, 2 runs (54 to 57 atoms): 1,294 to 1,433 s each on 32 vCPUs (AMD EPYC)."]}